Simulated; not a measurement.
{"formula": "U3F12·H2O", "space_group": "Cm", "property": "band gap", "method": {"name": "HSE06, without phonons or spin–orbit coupling", "program": "dft", "known_error": "We have no test on such magnets, and in our tests on four magnetic dioxides of actinides HSE06 missed the measured gap by 0.3 eV on average."}, "notes": ["Spin–orbit coupling, which is left out, splits a partly filled f shell, and may change this gap markedly.", "Coordinates of k are in the reciprocal axes of the conventional cell.", "The remaining notes are on the crystal's structure and ground state.", "The ground state's moments on uranium are the spins alone, without the orbital moments that spin–orbit coupling brings. The real moments on uranium, and their order, may be quite different, or they may vanish.", "r²SCAN+U can choose the wrong magnetic order, or give one to a crystal that really has none."], "caution": "The crystal's structure or ground state is in some doubt; see the notes after the results.", "values": {"band_gap_eV": 3.23, "gap_type": "direct", "valence_top_at": "zone-boundary point k = (0, 0, 0.5)", "conduction_bottom_at": "zone-boundary point k = (0, 0, 0.5)", "least_direct_gap_eV": 3.23, "band_gap_with_spin_orbit_eV": null, "sizes_of_the_largest_moments_within_atomic_spheres_μB": {"U": 1.7}}, "measured": ["Measured: band gap 3.8 eV."], "structure": {"cell": {"a": 12.227, "b": 11.832, "c": 8.546, "beta": 128.94}, "sites": [["U", "2a", 0, 0, 0], ["U", "2a", 0.3757, 0, 0.6792], ["U", "4b", 0.1053, 0.3108, 0.5127], ["U", "4b", 0.2383, 0.3282, 0.1197], ["O", "2a", 0.0134, 0, 0.7247], ["O", "2a", 0.3279, 0, 0.9234], ["H", "4b", 0.3461, 0.0659, 1.0044], ["H", "4b", 0.4919, 0.4345, 0.6411], ["F", "2a", 0.1908, 0, 0.336], ["F", "2a", 0.5866, 0, 0.4375], ["F", "2a", 0.6615, 0, 0.9022], ["F", "2a", 0.7676, 0, 0.266], ["F", "4b", 0.0074, 0.3632, 0.9274], ["F", "4b", 0.1263, 0.1513, 0.0501], ["F", "4b", 0.1805, 0.3063, 0.3321], ["F", "4b", 0.1763, 0.2644, 0.8279], ["F", "4b", 0.2303, 0.1468, 0.6053], ["F", "4b", 0.3224, 0.3836, 0.7483], ["F", "4b", 0.3949, 0.1759, 0.1981], ["F", "4b", 0.4229, 0.3868, 0.131], ["F", "4b", 0.449, 0.1157, 0.5538], ["F", "4b", 0.4506, 0.328, 0.4542]], "relaxed_in": "r²SCAN+U (U = 1 eV on uranium)", "starting_structure": "a measured one from the Crystallography Open Database"}, "ground_state": {"method": "r²SCAN+U", "program": "dft", "energy_above_hull_meV_per_atom": 0, "band_gap_eV": 1.65, "band_gap_with_spin_orbit_eV": 1.51, "magnetic_order": "ferromagnetic", "kind_of_order_is_decided_in_this_method": false}, "notes_on_the_results": {"notes": ["Both edges belong to the majority spin.", "The conduction bands are as low at the zone-boundary point k = (0, 1, 0), to within 0.01 eV.", "HSE06 with spin–orbit coupling isn't set up here for magnets. The change that the coupling makes in r²SCAN+U would leave a gap of 3.10 eV, but what it does to this partly filled shell there needn't hold in HSE06.", "The remaining notes are on the crystal's structure and ground state.", "The magnetic order is undecided, since the lowest states are too close to rank with confidence.", "The gap depends on the order: in r²SCAN+U and on the same k-points, another state, with a net moment of 4.0 μB per formula unit, has a gap that is 0.06 eV wider.", "The ground state's band edges weren't searched for again with spin–orbit coupling, so its gap with that may be too wide."]}, "run_times": {"this_property": ["HSE06 single point with band energies, 2 runs (36 atoms, 16 k-points, bands at 2 k-points, spin-polarised): 17 to 19 min each on 16 vCPUs (AMD EPYC).", "PBEsol+U single point, 2 runs (36 atoms, 8 k-points, spin-polarised): 67 s to 3.8 min each on 4 vCPUs (AMD EPYC).", "PBEsol+U search for the lowest filling of the orbitals (36 atoms, 8 k-points, spin-polarised, light settings): 13 min on 4 vCPUs (AMD EPYC).", "Together these used 11 vCPU-hours."]}}